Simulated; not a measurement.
{"material": "amorphous SiO₂/largely crystalline HfO₂ with an oxide layer of 50% Ge and 50% Nb", "family": "dipole layers between amorphous silica and largely crystalline hafnia", "design": {"dopant": "Nb", "codopant": "Ge", "share": 50}, "added_cations_1e14_per_cm2": {"Ge": 3.63, "Nb": 3.63}, "method": "Learned potentials made this structure. NEP89 quenched the two films, and PET-MAD relaxed them, and then, with every mass set to 25 u, melted the middle of the stack at 5000 K, held it at 3200 K for 4.5 ps, cooled it to 1400 K in 9 ps and then to 100 K, and relaxed it. r²SCAN at 500 eV (PAW, Γ point, dipole correction) then relaxed it for up to 12 steps, towards 0.12 eV/Å. Atoms tagged 0 stayed where the potentials put them, and those tagged 2 moved as one body. The undoped stacks' and crystalline oxides' values were calculated beforehand in the DFT code, with the same PAW files. A threshold shift is the vacuum step of a blank, which is the same stack with a layer of HfO₂, less this stack's.", "check_against_measurements": "This method missed its check: for six elements, differences between mean shifts were 0.32 V off, where 0.25 was allowed and predicting no change gives 0.44. That supports a large change's direction, and not its size. The other quantities are unchecked. No measured shift was compared for Ge. No measured shift was compared for Nb.", "limits": "There is no silicon channel, gate metal or fixed charge, and the layer was put at the interface by hand. The potentials have no explicit long-range electrostatics. PET-MAD's energies favour large dipoles more than r²SCAN's do, so it probably exaggerates differences between layers. The slab's free faces can set its gap. The melt's height is fixed by an assumed volume for each oxide, which the added thickness mostly repeats.", "note": "This is one small glass. Its step scatters from glass to glass by 0.6 to 1.2 V, depending on the layer, so only the mean of many is a prediction. A state's shares are as the DFT code divides it among the atoms, and another division would give other shares.", "zero_of_the_shifts": "The blank only adds HfO₂ to HfO₂, which should shift nothing, yet its vacuum step lies 0.26 ± 0.05 V from that of the stack with no layer, for an unknown cause. So the zero of these shifts is unsure by about that much, and those from the blank were mostly more negative than the measured ones. This layer's mean shift is negative from the blank and positive from the stack with no layer, so the calculation doesn't show which way it moves a threshold.", "threshold_shift_of_all_cells_V": {"mean": -0.135, "standard_error": 0.064, "cells": 125, "mean_from_the_stack_with_no_layer": 0.124}, "r2SCAN": {"vacuum_step_hafnia_less_silica_eV": -1.193, "slab_gap_eV": 3.492, "highest_filled_state_shares": {"O": 0.95, "Si": 0.0, "Hf": 0.03, "Nb": 0.01, "Ge": 0.0}, "lowest_empty_state_shares": {"O": 0.35, "Si": 0.01, "Hf": 0.03, "Nb": 0.61, "Ge": 0.01}, "threshold_shift_V": -0.451, "largest_force_left_eV_per_angstrom": 0.092, "dopants": {"Ge": {"effective_coordination_number": 3.97, "oxygen_bond_angstrom": 1.752, "share_of_its_oxygens_on_Si": 0.2, "share_of_its_oxygens_on_Hf": 0.6}, "Nb": {"effective_coordination_number": 4.22, "oxygen_bond_angstrom": 1.882, "share_of_its_oxygens_on_Si": 0.12, "share_of_its_oxygens_on_Hf": 0.69}}, "Si_O_Si_bridges": 45, "oxygens_on_one_Si": 6, "O_O_bonds": 0}, "structure_from_the_learned_potentials": {"cell_angstrom": [10.5, 10.5, 30.0], "elements": "O O O O O O Si Si Si O O O Si O Si Si Si Si O O O O O Si O O O Si O O Si O O O Si O O O Si O O Si O O O O O Si Si O Si O O O O O Si O O Si O Si O Si Si Si O O Si O O O O Hf Hf O Hf Hf O O Hf O O O Hf O O O O O O O Hf O Hf O O O O O Hf Hf O O O Hf Hf Hf O Hf O Hf O O O Hf O Hf O O O O O Hf O O O O O Hf O O Hf O Hf O O O Hf O O Hf Hf O O O O O O O O Nb Ge Nb Nb O O O O Ge Ge O O O O O O O Ge Nb", "tags": "11001100000011010001100001110101101101101100000100001011100001010101011112222112122221212122212121222122211211112112121221211112221211111111221211111111111111111111111111", "positions_angstrom": [[1.389, 5.437, 11.784], [3.798, 5.184, 10.896], [2.245, 6.961, 6.237], [9.739, 0.756, 5.45], [0.74, 1.162, 11.335], [7.172, 10.38, 10.283], [4.377, 3.445, 7.018], [8.325, 4.834, 6.799], [2.793, 5.748, 7.165], [3.972, 4.904, 6.386], [1.731, 2.239, 9.088], [9.006, 8.667, 5.778], [4.726, 0.15, 12.344], [4.144, 9.258, 12.928], [6.05, 4.673, 9.026], [7.559, 0.607, 11.676], [5.438, 9.182, 6.854], [8.047, 7.608, 6.575], [8.058, 1.578, 7.221], [2.43, 3.071, 11.344], [3.881, 7.713, 10.869], [2.16, 9.079, 7.987], [0.265, 2.458, 7.027], [9.608, 6.411, 8.809], [4.755, 3.789, 8.578], [6.777, 3.773, 10.126], [3.014, 6.818, 13.273], [0.104, 10.226, 11.452], [3.973, 8.956, 6.179], [9.729, 5.15, 13.086], [6.451, 1.424, 7.099], [7.84, 2.202, 11.778], [3.345, 4.109, 13.371], [10.213, 9.863, 7.657], [10.32, 5.05, 11.562], [10.403, 3.569, 10.809], [1.187, 9.284, 5.58], [5.678, 6.16, 9.541], [4.356, 2.818, 13.567], [9.506, 5.06, 7.911], [9.605, 6.014, 10.413], [2.734, 4.542, 11.917], [5.422, 9.258, 8.498], [1.712, 4.614, 7.637], [3.032, 2.526, 6.904], [6.487, 8.022, 6.448], [5.645, 2.652, 6.386], [4.113, 6.427, 9.906], [9.346, 2.083, 6.361], [3.34, 6.514, 8.478], [2.411, 8.58, 6.452], [6.914, 4.845, 7.645], [6.34, 0.245, 12.694], [8.411, 7.38, 8.184], [0.399, 9.43, 10.109], [9.014, 10.383, 11.943], [1.147, 2.528, 10.588], [0.404, 7.352, 8.581], [8.251, 6.157, 5.862], [1.647, 2.975, 7.659], [6.047, 0.08, 6.295], [4.132, 7.706, 12.489], [5.942, 1.275, 8.632], [6.88, 3.533, 11.712], [10.173, 9.781, 6.036], [5.729, 10.467, 9.534], [8.738, 3.546, 5.877], [4.621, 0.15, 10.705], [0.667, 8.96, 8.601], [5.584, 3.172, 12.565], [0.508, 9.293, 12.724], [3.879, 1.347, 13.004], [9.31, 1.566, 16.674], [2.156, 4.427, 23.017], [9.154, 4.421, 23.024], [0.405, 0.286, 22.726], [0.41, 7.011, 24.119], [9.161, 2.842, 18.238], [8.653, 8.961, 17.131], [7.408, 5.536, 22.739], [6.983, 7.445, 17.1], [7.408, 0.287, 22.733], [5.659, 5.867, 24.55], [0.389, 3.008, 22.535], [3.906, 1.758, 24.119], [7.349, 6.41, 20.195], [2.155, 0.618, 24.536], [2.592, 8.312, 15.416], [5.653, 3.055, 24.503], [2.429, 1.699, 20.332], [2.165, 8.311, 24.482], [3.924, 8.26, 22.53], [0.401, 1.759, 24.118], [5.763, 5.994, 18.037], [3.914, 7.013, 24.118], [0.049, 1.258, 19.38], [9.16, 8.308, 24.496], [4.718, 2.615, 15.113], [2.16, 5.871, 24.542], [2.148, 3.057, 24.485], [5.66, 9.672, 23.014], [0.731, 2.848, 20.467], [9.156, 0.613, 24.543], [3.909, 0.287, 22.724], [5.664, 8.309, 24.493], [7.844, 1.476, 20.857], [5.75, 0.459, 18.834], [5.659, 4.422, 23.026], [5.788, 9.364, 20.893], [3.873, 3.104, 20.15], [8.905, 6.542, 17.005], [3.638, 6.137, 18.238], [5.651, 0.612, 24.541], [9.508, 7.73, 19.6], [3.656, 8.162, 17.942], [7.404, 1.759, 24.126], [3.928, 10.277, 19.135], [9.155, 9.672, 23.016], [0.783, 9.176, 17.965], [9.163, 5.865, 24.547], [3.914, 3.008, 22.537], [7.496, 6.141, 14.859], [3.912, 5.535, 22.734], [3.918, 8.616, 20.356], [6.614, 8.734, 18.629], [5.86, 1.596, 20.52], [7.369, 4.966, 12.25], [9.147, 3.056, 24.501], [7.402, 3.006, 22.54], [2.158, 9.677, 23.01], [8.704, 10.038, 20.913], [0.406, 5.533, 22.733], [7.628, 8.36, 20.385], [2.159, 9.412, 20.825], [1.675, 0.103, 19.146], [4.688, 2.153, 18.231], [9.107, 3.046, 20.549], [2.185, 1.143, 17.563], [1.394, 4.44, 16.978], [8.146, 7.749, 12.677], [0.404, 8.258, 22.533], [7.412, 7.013, 24.125], [9.52, 5.587, 15.091], [7.414, 8.257, 22.535], [3.371, 5.712, 16.208], [3.804, 6.696, 20.093], [5.555, 8.178, 15.956], [7.831, 1.202, 18.87], [2.279, 3.042, 15.95], [1.074, 5.706, 15.219], [8.483, 10.141, 14.621], [9.362, 8.823, 13.612], [6.605, 5.086, 19.397], [3.612, 1.878, 16.62], [10.311, 7.617, 18.005], [0.409, 3.788, 18.699], [7.614, 4.052, 18.45], [2.25, 4.154, 20.937], [9.953, 7.663, 14.828], [3.961, 8.88, 16.359], [2.56, 6.623, 14.959], [5.524, 6.983, 12.833], [4.012, 0.082, 16.046], [6.464, 0.454, 16.83], [9.912, 4.114, 16.393], [1.292, 6.375, 17.985], [5.529, 4.332, 20.575], [3.136, 4.18, 18.468], [7.09, 6.397, 13.177], [8.206, 0.137, 16.464]]}, "structure_after_r2SCAN": {"cell_angstrom": [10.5, 10.5, 30.0], "elements": "O O O O O O Si Si Si O O O Si O Si Si Si Si O O O O O Si O O O Si O O Si O O O Si O O O Si O O Si O O O O O Si Si O Si O O O O O Si O O Si O Si O Si Si Si O O Si O O O O Hf Hf O Hf Hf O O Hf O O O Hf O O O O O O O Hf O Hf O O O O O Hf Hf O O O Hf Hf Hf O Hf O Hf O O O Hf O Hf O O O O O Hf O O O O O Hf O O Hf O Hf O O O Hf O O Hf Hf O O O O O O O O Nb Ge Nb Nb O O O O Ge Ge O O O O O O O Ge Nb", "tags": "11001100000011010001100001110101101101101100000100001011100001010101011112222112122221212122212121222122211211112112121221211112221211111111221211111111111111111111111111", "positions_angstrom": [[1.521, 5.468, 11.701], [3.918, 5.204, 10.853], [2.245, 6.961, 6.237], [9.739, 0.756, 5.45], [0.819, 1.196, 11.369], [7.234, 10.348, 10.245], [4.377, 3.445, 7.018], [8.325, 4.834, 6.799], [2.793, 5.748, 7.165], [3.972, 4.904, 6.386], [1.731, 2.239, 9.088], [9.006, 8.667, 5.778], [4.858, 0.133, 12.37], [4.368, 9.206, 12.941], [6.05, 4.673, 9.026], [7.664, 0.572, 11.632], [5.438, 9.182, 6.854], [8.047, 7.608, 6.575], [8.058, 1.578, 7.221], [2.534, 3.097, 11.309], [4.055, 7.746, 10.834], [2.16, 9.079, 7.987], [0.265, 2.458, 7.027], [9.608, 6.411, 8.809], [4.755, 3.789, 8.578], [6.9, 3.876, 10.108], [3.243, 6.758, 13.162], [0.199, 10.254, 11.449], [3.973, 8.956, 6.179], [9.912, 5.15, 13.05], [6.451, 1.424, 7.099], [7.951, 2.167, 11.675], [3.496, 4.095, 13.321], [10.213, 9.863, 7.657], [10.45, 5.072, 11.517], [10.497, 3.593, 10.79], [1.187, 9.284, 5.58], [5.724, 6.191, 9.458], [4.513, 2.801, 13.462], [9.506, 5.06, 7.911], [9.656, 6.014, 10.408], [2.863, 4.566, 11.881], [5.422, 9.258, 8.498], [1.712, 4.614, 7.637], [3.032, 2.526, 6.904], [6.487, 8.022, 6.448], [5.645, 2.652, 6.386], [4.182, 6.459, 9.864], [9.346, 2.083, 6.361], [3.34, 6.514, 8.478], [2.411, 8.58, 6.452], [6.914, 4.845, 7.645], [6.473, 0.249, 12.687], [8.411, 7.38, 8.184], [0.452, 9.47, 10.094], [9.109, 10.345, 11.919], [1.229, 2.544, 10.6], [0.404, 7.352, 8.581], [8.251, 6.157, 5.862], [1.647, 2.975, 7.659], [6.047, 0.08, 6.295], [4.372, 7.681, 12.437], [5.942, 1.275, 8.632], [6.993, 3.496, 11.663], [10.173, 9.781, 6.036], [5.771, 10.458, 9.534], [8.738, 3.546, 5.877], [4.702, 0.147, 10.735], [0.667, 8.96, 8.601], [5.6, 3.069, 12.294], [0.688, 9.327, 12.685], [3.972, 1.304, 13.037], [9.845, 1.495, 16.481], [2.762, 4.386, 22.832], [9.76, 4.38, 22.838], [1.011, 0.244, 22.54], [1.016, 6.969, 23.933], [9.748, 2.79, 18.032], [9.24, 8.855, 17.081], [8.014, 5.495, 22.553], [7.47, 7.346, 16.925], [8.014, 0.246, 22.547], [6.265, 5.826, 24.364], [0.995, 2.966, 22.349], [4.512, 1.716, 23.933], [7.86, 6.361, 19.965], [2.761, 0.576, 24.35], [3.054, 8.266, 15.331], [6.259, 3.014, 24.318], [2.995, 1.654, 20.152], [2.771, 8.269, 24.296], [4.53, 8.218, 22.345], [1.007, 1.718, 23.932], [6.272, 5.902, 17.844], [4.52, 6.971, 23.932], [0.634, 1.243, 19.162], [9.766, 8.267, 24.31], [5.108, 2.648, 14.943], [2.766, 5.83, 24.356], [2.754, 3.016, 24.299], [6.266, 9.631, 22.828], [1.311, 2.816, 20.284], [9.762, 0.571, 24.358], [4.515, 0.246, 22.538], [6.27, 8.268, 24.308], [8.442, 1.409, 20.659], [6.284, 0.365, 18.713], [6.265, 4.38, 22.841], [6.371, 9.33, 20.711], [4.439, 3.059, 19.965], [9.378, 6.424, 16.948], [4.116, 6.099, 18.09], [6.257, 0.571, 24.356], [10.084, 7.607, 19.525], [4.241, 8.108, 17.758], [8.01, 1.717, 23.94], [4.472, 10.204, 18.992], [9.761, 9.63, 22.831], [1.313, 9.086, 17.908], [9.769, 5.824, 24.362], [4.52, 2.967, 22.352], [7.82, 6.142, 14.889], [4.518, 5.493, 22.548], [4.5, 8.541, 20.198], [7.138, 8.676, 18.464], [6.475, 1.552, 20.343], [7.495, 4.806, 12.441], [9.753, 3.014, 24.316], [8.008, 2.964, 22.355], [2.764, 9.635, 22.825], [9.292, 9.974, 20.72], [1.012, 5.492, 22.547], [8.198, 8.295, 20.201], [2.748, 9.342, 20.668], [2.235, 0.038, 19.007], [5.188, 2.055, 18.089], [9.689, 2.974, 20.364], [2.751, 0.917, 17.344], [1.909, 4.385, 16.809], [8.363, 7.675, 12.659], [1.01, 8.217, 22.347], [8.018, 6.971, 23.94], [9.881, 5.521, 15.061], [8.02, 8.216, 22.35], [3.776, 5.615, 16.043], [4.344, 6.627, 19.935], [6.072, 8.118, 15.76], [8.444, 1.045, 18.66], [2.718, 2.904, 15.877], [1.431, 5.69, 15.132], [8.79, 10.044, 14.668], [9.59, 8.763, 13.589], [7.141, 5.008, 19.189], [4.138, 1.775, 16.469], [10.833, 7.545, 17.905], [0.966, 3.765, 18.536], [8.123, 3.91, 18.291], [2.829, 4.113, 20.752], [10.271, 7.595, 14.746], [4.5, 8.841, 16.167], [2.925, 6.592, 14.874], [5.758, 6.935, 12.785], [4.57, 0.026, 15.766], [6.928, 0.402, 16.734], [10.384, 4.014, 16.284], [1.844, 6.324, 17.858], [6.091, 4.28, 20.401], [3.699, 4.126, 18.297], [7.317, 6.351, 13.212], [8.705, 0.076, 16.539]]}, "run_times": ["melt and quench of 2 cells with the learned potential PET-MAD, 64 runs (170 atoms): 2,487 to 5,472 s each on 4 vCPUs (AMD EPYC, Intel Xeon).", "r²SCAN relaxation, 128 runs (170 atoms): 121 to 1,749 s each on 16 vCPUs (AMD EPYC, Intel Xeon).", "HSE06 single point, 4 runs (170 atoms): 461 to 986 s each on 16 vCPUs (AMD EPYC, Intel Xeon)."]}